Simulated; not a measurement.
{"material": "amorphous Si₀.₈La₀.₂O₁.₁₆N₀.₅ on Si", "family": "amorphous insulators on silicon, germanium and other cubic channels", "design": {"channel": "Si", "host": "Si", "guest": "La", "share": 0.2, "nitrogen": 0.3}, "what": "one periodic stack of amorphous Si₀.₈La₀.₂O₁.₁₆N₀.₅ and Si(001), with two interfaces", "formula": "La10N28O67Si127", "method": "A stack is periodic, with two abrupt interfaces on Si(001), and has no native oxide, interlayer, hydrogen or fixed charge. The insulator has just enough extra anions to take the electrons of the faces' cut bonds. The insulator was melted and quenched between the faces by the learned potential PET-MAD, with every mass set to 25 u, under restraints that keep the channel whole, its back bonds free of anions, the anions apart and the film unpolarised. Then r²SCAN relaxed it for up to about eight steps at one k-point, with the channel's inner planes held, and lined up the two sides by the potentials at their atoms. The insulator's edges are medians over 6 cells of the glass alone, which PET-MAD quenched and r²SCAN relaxed. They are from PBE0 with 1/ε∞ of exact exchange, in one snapshot of PET-MAD's zero-point and 300 K vibrations. The channel's edges are HSE06's at r²SCAN's lattice, with the valence edge raised as spin–orbit coupling raises r²SCAN's. The code is our DFT code, but for the channel's lattice and spin–orbit shift and the glass's ε∞, which are VASP's.", "check_against_measurements": {"summary": "This method failed its check, against internal photoemission from one group on 12 channels and photoemission from seven groups on silicon. Between channels, a change in the insulator's conduction edge over the channel's valence edge was 0.68 eV off (root mean square), where 0.5 was allowed and predicting no change gives 0.70. A change of insulator was 0.69 eV off for electrons, against 0.64, and 0.87 for holes, against 0.92. Without silica, both were about twice as far off as predicting no change. Against internal photoemission, the conduction edges of insulators other than silica lay 0.5 eV too low on silicon, on average, and 0.5 eV too high on germanium. Barriers for holes were 0.7 eV too high on average, and Al₂O₃'s and HfO₂'s on silicon 0.9 to 2.3 eV too high. Nine of the alloy channels weren't compared, SiGe among them. The channel's gap, which the barrier for electrons subtracts, is unchecked, as are the density, the permittivity and the bonds.", "properties": {}}, "caveats": ["The potential feels no long-range field, and it sets where the ions near the interface end up, and so the interface's dipole. Melting eight pairs again in r²SCAN moved their mean barriers by up to 0.7 eV, and the standard errors leave that out.", "A stack has a gap if r²SCAN gives it over 0.3 eV at its one k-point. The others are averaged in, and the mean is unsound if they are the majority.", "By our own rule, a cell is partly crystallised if its cations' strongest Bragg peak is over half a perfect crystal's. Glassy ones have 0.15 to 0.4 of it, and some lie between.", "The hybrid's gaps of these glasses can miss those of real films by about 2 eV either way. Silica's is 9.9 eV against a measured 8.9 (Afanas'ev and Stesmans, 2000)."], "against_photoemission": "This very pair wasn't compared. In the check's Si₀.₅₇Hf₀.₄₃O₁.₂₆N₀.₄₉ on Si, the insulator's conduction edge over the channel's valence edge is 0.38 eV above one group's measured value, and the barrier for holes is 0.60 eV above one group's measured value. Nitrogen moves the valence edge, and this design may miss by another amount.", "this_stack": {"electron_barrier_ev": 2.23, "hole_barrier_ev": 2.729, "r2scan_gap_at_one_k_point_ev": 0.78}, "mean_of_all_stacks": {"electron_barrier_ev": 1.963, "hole_barrier_ev": 2.996, "percent_with_a_gap": 70.0}, "partly_crystallised": false, "strongest_bragg_peak_of_the_cations": 0.159, "mean_atom_of_the_channel_faces": {"bonds_to_insulator_anions": 1.938, "bonds_to_insulator_cations": 0.062, "bonds_along_the_face": 0.0, "share_with_under_four_bonds": 0.062}, "largest_force_left_ev_angstrom": 0.12, "quench_ps": 13.8, "structure_from_learned_potential": {"lattice_angstrom": [[10.88, 0.0, 0.0], [0.0, 10.88, 0.0], [0.0, 0.0, 31.865]], "sites_fractional": [["Si", 0.0208, 0.0404, 0.4127], ["Si", 0.2214, 0.2409, 0.4358], ["Si", 0.9817, 0.4885, 0.4214], ["Si", 0.2554, 0.7866, 0.4296], ["Si", 0.4768, 0.9809, 0.4295], ["Si", 0.7602, 0.2909, 0.4258], ["Si", 0.5116, 0.5319, 0.4249], ["Si", 0.7148, 0.7405, 0.4224], ["Si", 0.1278, 0.375, 0.3849], ["Si", 0.3724, 0.1362, 0.3915], ["Si", 0.1246, 0.882, 0.3814], ["Si", 0.3638, 0.6375, 0.3859], ["Si", 0.6185, 0.3882, 0.3827], ["Si", 0.8579, 0.1388, 0.3833], ["Si", 0.6074, 0.8783, 0.3809], ["Si", 0.872, 0.6371, 0.3846], ["Si", 0.0022, 0.2514, 0.3414], ["Si", 0.2572, 0.0103, 0.3426], ["Si", 0.9996, 0.7528, 0.3411], ["Si", 0.2503, 0.502, 0.3426], ["Si", 0.4975, 0.2508, 0.3436], ["Si", 0.7457, 0.999, 0.3417], ["Si", 0.4924, 0.7478, 0.3397], ["Si", 0.7527, 0.505, 0.341], ["Si", 0.125, 0.125, 0.2987], ["Si", 0.375, 0.375, 0.2987], ["Si", 0.125, 0.625, 0.2987], ["Si", 0.375, 0.875, 0.2987], ["Si", 0.625, 0.125, 0.2987], ["Si", 0.875, 0.375, 0.2987], ["Si", 0.625, 0.625, 0.2987], ["Si", 0.875, 0.875, 0.2987], ["Si", 0.0, 0.0, 0.2561], ["Si", 0.25, 0.25, 0.2561], ["Si", 0.0, 0.5, 0.2561], ["Si", 0.25, 0.75, 0.2561], ["Si", 0.5, 0.0, 0.2561], ["Si", 0.75, 0.25, 0.2561], ["Si", 0.5, 0.5, 0.2561], ["Si", 0.75, 0.75, 0.2561], ["Si", 0.125, 0.375, 0.2134], ["Si", 0.375, 0.125, 0.2134], ["Si", 0.125, 0.875, 0.2134], ["Si", 0.375, 0.625, 0.2134], ["Si", 0.625, 0.375, 0.2134], ["Si", 0.875, 0.125, 0.2134], ["Si", 0.625, 0.875, 0.2134], ["Si", 0.875, 0.625, 0.2134], ["Si", 0.0, 0.25, 0.1707], ["Si", 0.25, 0.0, 0.1707], ["Si", 0.0, 0.75, 0.1707], ["Si", 0.25, 0.5, 0.1707], ["Si", 0.5, 0.25, 0.1707], ["Si", 0.75, 0.0, 0.1707], ["Si", 0.5, 0.75, 0.1707], ["Si", 0.75, 0.5, 0.1707], ["Si", 0.125, 0.125, 0.128], ["Si", 0.375, 0.375, 0.128], ["Si", 0.125, 0.625, 0.128], ["Si", 0.375, 0.875, 0.128], ["Si", 0.625, 0.125, 0.128], ["Si", 0.875, 0.375, 0.128], ["Si", 0.625, 0.625, 0.128], ["Si", 0.875, 0.875, 0.128], ["Si", 0.004, 0.9928, 0.0845], ["Si", 0.2514, 0.2456, 0.0882], ["Si", 0.9986, 0.4959, 0.0867], ["Si", 0.2578, 0.7481, 0.0848], ["Si", 0.5003, 0.998, 0.0832], ["Si", 0.7498, 0.2504, 0.0826], ["Si", 0.5072, 0.4958, 0.0865], ["Si", 0.753, 0.7512, 0.0832], ["Si", 0.1293, 0.3701, 0.0473], ["Si", 0.3659, 0.1238, 0.0431], ["Si", 0.1295, 0.8637, 0.0409], ["Si", 0.3911, 0.6223, 0.0439], ["Si", 0.6209, 0.3768, 0.0388], ["Si", 0.8821, 0.1222, 0.0421], ["Si", 0.6277, 0.8767, 0.0381], ["Si", 0.8782, 0.6156, 0.0421], ["Si", 0.0266, 0.2339, 0.0022], ["Si", 0.2257, 0.0154, 0.9986], ["Si", 0.0518, 0.6881, 0.0035], ["Si", 0.2645, 0.4876, 0.0077], ["Si", 0.4575, 0.2773, 0.0015], ["Si", 0.7642, 0.0011, 0.9965], ["Si", 0.5267, 0.7232, 0.9961], ["Si", 0.7331, 0.5177, 0.9955], ["Si", 0.8918, 0.7997, 0.9372], ["N", 0.9967, 0.7051, 0.9547], ["O", 0.3719, 0.16, 0.8953], ["O", 0.1745, 0.372, 0.5618], ["Si", 0.3563, 0.0292, 0.7272], ["Si", 0.095, 0.7846, 0.5134], ["O", 0.4466, 0.791, 0.9592], ["N", 0.4938, 0.98, 0.7076], ["La", 0.1258, 0.4579, 0.7447], ["O", 0.0091, 0.504, 0.9138], ["La", 0.3493, 0.4898, 0.5257], ["O", 0.156, 0.9289, 0.8566], ["Si", 0.6693, 0.5057, 0.8344], ["O", 0.0211, 0.1624, 0.8432], ["O", 0.8141, 0.2277, 0.664], ["O", 0.8022, 0.4771, 0.7441], ["O", 0.3582, 0.4657, 0.668], ["O", 0.8517, 0.8959, 0.6137], ["O", 0.0702, 0.9267, 0.5184], ["N", 0.8668, 0.3938, 0.4428], ["Si", 0.9264, 0.4256, 0.492], ["Si", 0.9472, 0.0639, 0.8105], ["La", 0.7229, 0.8235, 0.8302], ["Si", 0.5999, 0.1205, 0.9323], ["O", 0.2373, 0.602, 0.619], ["O", 0.1783, 0.7149, 0.5503], ["O", 0.9855, 0.2957, 0.9576], ["N", 0.5665, 0.0137, 0.4717], ["O", 0.8315, 0.2351, 0.5824], ["O", 0.54, 0.3007, 0.6478], ["O", 0.6565, 0.5217, 0.8864], ["O", 0.5096, 0.1982, 0.9624], ["N", 0.7738, 0.6055, 0.8177], ["N", 0.5841, 0.5395, 0.6439], ["O", 0.7562, 0.6927, 0.5767], ["Si", 0.6751, 0.9143, 0.4938], ["O", 0.5733, 0.7464, 0.894], ["O", 0.3261, 0.965, 0.775], ["Si", 0.0906, 0.1266, 0.72], ["O", 0.12, 0.1631, 0.5582], ["Si", 0.6057, 0.9526, 0.6679], ["O", 0.1069, 0.8017, 0.6293], ["N", 0.607, 0.1834, 0.7552], ["N", 0.7222, 0.0127, 0.7013], ["N", 0.994, 0.6028, 0.5929], ["O", 0.9907, 0.2987, 0.509], ["La", 0.297, 0.7641, 0.8267], ["N", 0.6909, 0.3485, 0.8196], ["N", 0.2052, 0.0135, 0.7113], ["O", 0.6051, 0.8161, 0.5243], ["O", 0.9597, 0.8882, 0.902], ["Si", 0.4163, 0.4634, 0.8137], ["N", 0.9745, 0.4162, 0.8026], ["O", 0.5607, 0.9786, 0.9221], ["N", 0.6174, 0.2083, 0.8871], ["O", 0.1737, 0.7459, 0.4708], ["O", 0.5343, 0.5561, 0.8156], ["Si", 0.4651, 0.2297, 0.7727], ["O", 0.1117, 0.2693, 0.7147], ["O", 0.7557, 0.8259, 0.4623], ["O", 0.1424, 0.3402, 0.863], ["N", 0.8436, 0.4962, 0.5287], ["Si", 0.5377, 0.6878, 0.6407], ["N", 0.062, 0.0757, 0.7709], ["N", 0.241, 0.29, 0.4858], ["O", 0.4093, 0.7091, 0.6652], ["Si", 0.6631, 0.6433, 0.9164], ["O", 0.3644, 0.883, 0.4429], ["Si", 0.472, 0.4299, 0.636], ["Si", 0.4799, 0.8545, 0.9144], ["La", 0.6864, 0.4028, 0.6963], ["O", 0.0354, 0.7237, 0.8417], ["O", 0.3692, 0.1752, 0.739], ["La", 0.6684, 0.3883, 0.562], ["O", 0.4381, 0.4101, 0.5864], ["N", 0.1643, 0.5852, 0.9821], ["O", 0.114, 0.1285, 0.4379], ["Si", 0.8334, 0.1211, 0.7004], ["Si", 0.8949, 0.6229, 0.5515], ["N", 0.8013, 0.1414, 0.821], ["Si", 0.7776, 0.778, 0.6264], ["Si", 0.0014, 0.779, 0.7949], ["N", 0.643, 0.8001, 0.6538], ["O", 0.8497, 0.6748, 0.6546], ["O", 0.4554, 0.1748, 0.8193], ["O", 0.0349, 0.5143, 0.4703], ["Si", 0.254, 0.4443, 0.8643], ["O", 0.62, 0.6319, 0.4378], ["N", 0.7533, 0.0289, 0.5174], ["O", 0.3563, 0.3822, 0.9848], ["O", 0.9567, 0.7215, 0.5197], ["Si", 0.6409, 0.1342, 0.501], ["Si", 0.9156, 0.3971, 0.9278], ["O", 0.0255, 0.5367, 0.6782], ["N", 0.9615, 0.658, 0.7634], ["Si", 0.0, 0.3209, 0.8437], ["La", 0.4561, 0.1558, 0.595], ["Si", 0.8769, 0.5379, 0.7847], ["O", 0.5735, 0.5689, 0.5322], ["O", 0.2668, 0.9748, 0.9527], ["Si", 0.3008, 0.6051, 0.666], ["N", 0.4026, 0.3792, 0.8592], ["O", 0.2705, 0.2171, 0.6232], ["La", 0.1832, 0.1009, 0.9022], ["La", 0.0507, 0.7706, 0.6989], ["O", 0.4424, 0.3781, 0.7713], ["O", 0.8432, 0.4353, 0.6321], ["O", 0.2364, 0.5216, 0.9066], ["O", 0.6254, 0.9316, 0.7804], ["Si", 0.9355, 0.5558, 0.6403], ["N", 0.2744, 0.5293, 0.8171], ["O", 0.7013, 0.2329, 0.4674], ["N", 0.9115, 0.9089, 0.8082], ["O", 0.8341, 0.888, 0.9723], ["Si", 0.133, 0.2757, 0.522], ["O", 0.0339, 0.2836, 0.6263], ["O", 0.9713, 0.0703, 0.6927], ["N", 0.6331, 0.6234, 0.9694], ["O", 0.2211, 0.6357, 0.7066], ["O", 0.8009, 0.4494, 0.9555], ["N", 0.1356, 0.8209, 0.7715], ["O", 0.439, 0.4758, 0.4641], ["Si", 0.6054, 0.6969, 0.5532], ["Si", 0.4641, 0.2353, 0.8665], ["N", 0.8771, 0.3213, 0.882], ["Si", 0.8868, 0.2894, 0.6242], ["O", 0.5798, 0.0236, 0.6256], ["Si", 0.1302, 0.6889, 0.5988], ["Si", 0.1736, 0.9658, 0.7647], ["Si", 0.7493, 0.2513, 0.8598], ["O", 0.7908, 0.7228, 0.9092], ["Si", 0.7361, 0.2314, 0.783], ["Si", 0.1557, 0.2604, 0.5983], ["Si", 0.0746, 0.823, 0.8779], ["La", 0.9248, 0.0263, 0.5606], ["O", 0.7257, 0.1009, 0.9595], ["O", 0.3887, 0.8727, 0.8764], ["O", 0.5098, 0.7199, 0.5909], ["N", 0.5658, 0.2191, 0.5361], ["O", 0.1225, 0.1263, 0.9849], ["O", 0.1668, 0.7311, 0.9029], ["Si", 0.1187, 0.603, 0.9297], ["O", 0.8314, 0.2124, 0.7422], ["Si", 0.6139, 0.0238, 0.7419]]}, "structure_after_r2scan": {"lattice_angstrom": [[10.88, 0.0, 0.0], [0.0, 10.88, 0.0], [0.0, 0.0, 31.865]], "sites_fractional": [["Si", 0.0255, 0.0418, 0.4123], ["Si", 0.2233, 0.2407, 0.4353], ["Si", 0.9826, 0.4871, 0.4204], ["Si", 0.2591, 0.7852, 0.4292], ["Si", 0.479, 0.9765, 0.4282], ["Si", 0.7605, 0.2879, 0.4277], ["Si", 0.5152, 0.5305, 0.4253], ["Si", 0.7173, 0.7366, 0.4209], ["Si", 0.1277, 0.373, 0.3844], ["Si", 0.3746, 0.135, 0.3919], ["Si", 0.1265, 0.8806, 0.3815], ["Si", 0.3644, 0.6343, 0.3867], ["Si", 0.6199, 0.3852, 0.3836], ["Si", 0.8556, 0.1347, 0.3851], ["Si", 0.6078, 0.8741, 0.3799], ["Si", 0.8737, 0.6348, 0.3837], ["Si", 0.0004, 0.249, 0.3417], ["Si", 0.2581, 0.011, 0.3424], ["Si", 0.0003, 0.7526, 0.3406], ["Si", 0.2503, 0.5012, 0.3423], ["Si", 0.4984, 0.2504, 0.3434], ["Si", 0.7452, 0.9975, 0.3415], ["Si", 0.4907, 0.7449, 0.3394], ["Si", 0.7521, 0.5027, 0.341], ["Si", 0.125, 0.125, 0.2987], ["Si", 0.375, 0.375, 0.2987], ["Si", 0.125, 0.625, 0.2987], ["Si", 0.375, 0.875, 0.2987], ["Si", 0.625, 0.125, 0.2987], ["Si", 0.875, 0.375, 0.2987], ["Si", 0.625, 0.625, 0.2987], ["Si", 0.875, 0.875, 0.2987], ["Si", 0.0, 0.0, 0.2561], ["Si", 0.25, 0.25, 0.2561], ["Si", 0.0, 0.5, 0.2561], ["Si", 0.25, 0.75, 0.2561], ["Si", 0.5, 0.0, 0.2561], ["Si", 0.75, 0.25, 0.2561], ["Si", 0.5, 0.5, 0.2561], ["Si", 0.75, 0.75, 0.2561], ["Si", 0.125, 0.375, 0.2134], ["Si", 0.375, 0.125, 0.2134], ["Si", 0.125, 0.875, 0.2134], ["Si", 0.375, 0.625, 0.2134], ["Si", 0.625, 0.375, 0.2134], ["Si", 0.875, 0.125, 0.2134], ["Si", 0.625, 0.875, 0.2134], ["Si", 0.875, 0.625, 0.2134], ["Si", 0.0, 0.25, 0.1707], ["Si", 0.25, 0.0, 0.1707], ["Si", 0.0, 0.75, 0.1707], ["Si", 0.25, 0.5, 0.1707], ["Si", 0.5, 0.25, 0.1707], ["Si", 0.75, 0.0, 0.1707], ["Si", 0.5, 0.75, 0.1707], ["Si", 0.75, 0.5, 0.1707], ["Si", 0.125, 0.125, 0.128], ["Si", 0.375, 0.375, 0.128], ["Si", 0.125, 0.625, 0.128], ["Si", 0.375, 0.875, 0.128], ["Si", 0.625, 0.125, 0.128], ["Si", 0.875, 0.375, 0.128], ["Si", 0.625, 0.625, 0.128], ["Si", 0.875, 0.875, 0.128], ["Si", 0.0043, 0.9926, 0.0846], ["Si", 0.2519, 0.2447, 0.0882], ["Si", 0.9983, 0.4955, 0.0867], ["Si", 0.2577, 0.7487, 0.0851], ["Si", 0.5009, 0.9978, 0.0834], ["Si", 0.75, 0.2496, 0.0831], ["Si", 0.5071, 0.4964, 0.0868], ["Si", 0.7535, 0.7508, 0.0833], ["Si", 0.1292, 0.3696, 0.0476], ["Si", 0.3679, 0.1235, 0.043], ["Si", 0.13, 0.8641, 0.0407], ["Si", 0.3907, 0.6231, 0.0444], ["Si", 0.622, 0.3768, 0.0396], ["Si", 0.8814, 0.1219, 0.0422], ["Si", 0.6276, 0.8761, 0.0383], ["Si", 0.8783, 0.6157, 0.042], ["Si", 0.0275, 0.2328, 0.0028], ["Si", 0.227, 0.0162, 0.9992], ["Si", 0.052, 0.6881, 0.004], ["Si", 0.2652, 0.4873, 0.0087], ["Si", 0.4595, 0.2786, 0.0024], ["Si", 0.7649, 0.9987, 0.9967], ["Si", 0.5265, 0.7229, 0.9966], ["Si", 0.7335, 0.5162, 0.9958], ["Si", 0.8926, 0.7976, 0.9374], ["N", 0.9971, 0.7033, 0.9551], ["O", 0.3777, 0.1584, 0.8965], ["O", 0.1747, 0.3689, 0.5619], ["Si", 0.3597, 0.0273, 0.7278], ["Si", 0.0987, 0.7815, 0.5123], ["O", 0.4442, 0.7891, 0.9599], ["N", 0.4981, 0.9792, 0.7085], ["La", 0.1268, 0.4552, 0.7453], ["O", 0.0083, 0.5023, 0.9143], ["La", 0.3471, 0.4876, 0.5246], ["O", 0.1554, 0.9245, 0.8561], ["Si", 0.6696, 0.5061, 0.835], ["O", 0.0248, 0.1597, 0.8431], ["O", 0.8138, 0.2237, 0.6618], ["O", 0.7967, 0.4694, 0.7464], ["O", 0.364, 0.4619, 0.6659], ["O", 0.856, 0.8898, 0.6134], ["O", 0.0768, 0.9242, 0.517], ["N", 0.8691, 0.3921, 0.4421], ["Si", 0.9292, 0.4258, 0.4911], ["Si", 0.9495, 0.0637, 0.8096], ["La", 0.7263, 0.8222, 0.8303], ["Si", 0.5996, 0.1204, 0.9326], ["O", 0.2381, 0.5942, 0.6173], ["O", 0.1805, 0.7115, 0.5495], ["O", 0.986, 0.2953, 0.9584], ["N", 0.5752, 0.0102, 0.4688], ["O", 0.8309, 0.2288, 0.5796], ["O", 0.5466, 0.3015, 0.6461], ["O", 0.6559, 0.5228, 0.8871], ["O", 0.5154, 0.2036, 0.963], ["N", 0.7751, 0.605, 0.8184], ["N", 0.5852, 0.5409, 0.6406], ["O", 0.7578, 0.6913, 0.5754], ["Si", 0.683, 0.9093, 0.4909], ["O", 0.572, 0.7476, 0.8951], ["O", 0.3271, 0.9604, 0.775], ["Si", 0.0939, 0.1249, 0.7194], ["O", 0.1222, 0.1599, 0.5568], ["Si", 0.611, 0.9504, 0.6689], ["O", 0.1109, 0.7933, 0.629], ["N", 0.6106, 0.1874, 0.7554], ["N", 0.726, 0.0132, 0.7024], ["N", 0.9953, 0.5988, 0.5914], ["O", 0.993, 0.2996, 0.5086], ["La", 0.2986, 0.7629, 0.8262], ["N", 0.6922, 0.3497, 0.8205], ["N", 0.209, 0.0126, 0.7113], ["O", 0.6119, 0.8076, 0.5197], ["O", 0.9593, 0.8842, 0.9015], ["Si", 0.4173, 0.4631, 0.8149], ["N", 0.9761, 0.415, 0.8032], ["O", 0.5563, 0.9789, 0.924], ["N", 0.6203, 0.2049, 0.887], ["O", 0.179, 0.7408, 0.4704], ["O", 0.5343, 0.5572, 0.8164], ["Si", 0.4687, 0.2308, 0.7731], ["O", 0.1167, 0.2678, 0.7154], ["O", 0.7665, 0.8246, 0.4592], ["O", 0.1447, 0.3376, 0.8636], ["N", 0.8436, 0.4962, 0.527], ["Si", 0.5388, 0.6894, 0.6388], ["N", 0.0641, 0.0726, 0.7702], ["N", 0.2425, 0.2924, 0.4852], ["O", 0.4087, 0.7069, 0.6629], ["Si", 0.6615, 0.6437, 0.9171], ["O", 0.3684, 0.8798, 0.4439], ["Si", 0.4769, 0.4287, 0.6332], ["Si", 0.4773, 0.8545, 0.9153], ["La", 0.6915, 0.4069, 0.6933], ["O", 0.0335, 0.721, 0.8408], ["O", 0.373, 0.1724, 0.7402], ["La", 0.666, 0.3781, 0.555], ["O", 0.4382, 0.4036, 0.5844], ["N", 0.1639, 0.5844, 0.9832], ["O", 0.1154, 0.1286, 0.439], ["Si", 0.8363, 0.1225, 0.6995], ["Si", 0.8955, 0.6213, 0.5502], ["N", 0.807, 0.1464, 0.8193], ["Si", 0.7782, 0.774, 0.6258], ["Si", 0.0009, 0.7765, 0.7938], ["N", 0.6463, 0.7974, 0.6546], ["O", 0.8479, 0.6665, 0.6531], ["O", 0.4562, 0.1748, 0.8195], ["O", 0.0364, 0.5154, 0.4692], ["Si", 0.2557, 0.4427, 0.8657], ["O", 0.6227, 0.6312, 0.4389], ["N", 0.7562, 0.0226, 0.5165], ["O", 0.3577, 0.3826, 0.986], ["O", 0.959, 0.722, 0.5195], ["Si", 0.642, 0.1265, 0.501], ["Si", 0.9156, 0.3947, 0.9281], ["O", 0.0225, 0.5303, 0.6771], ["N", 0.9608, 0.6539, 0.7628], ["Si", 0.0023, 0.3187, 0.8441], ["La", 0.4555, 0.1482, 0.5967], ["Si", 0.8766, 0.5352, 0.7852], ["O", 0.5695, 0.567, 0.5333], ["O", 0.2677, 0.9745, 0.9533], ["Si", 0.3035, 0.5993, 0.664], ["N", 0.4045, 0.3782, 0.8603], ["O", 0.2677, 0.2109, 0.6234], ["La", 0.1887, 0.0964, 0.9008], ["La", 0.0509, 0.7622, 0.698], ["O", 0.4413, 0.3784, 0.7725], ["O", 0.8444, 0.4299, 0.6289], ["O", 0.2366, 0.5164, 0.9088], ["O", 0.6279, 0.9376, 0.7819], ["Si", 0.9359, 0.55, 0.6382], ["N", 0.2754, 0.5293, 0.819], ["O", 0.7063, 0.2392, 0.4724], ["N", 0.9133, 0.9083, 0.8077], ["O", 0.8372, 0.8864, 0.973], ["Si", 0.1348, 0.2743, 0.5213], ["O", 0.0318, 0.2737, 0.625], ["O", 0.9745, 0.072, 0.6918], ["N", 0.6334, 0.6231, 0.9704], ["O", 0.2227, 0.6274, 0.7048], ["O", 0.8002, 0.4462, 0.9559], ["N", 0.1353, 0.8173, 0.7704], ["O", 0.4472, 0.4707, 0.465], ["Si", 0.608, 0.696, 0.5518], ["Si", 0.467, 0.2341, 0.8667], ["N", 0.8794, 0.3181, 0.8824], ["Si", 0.885, 0.2836, 0.6214], ["O", 0.587, 0.0215, 0.6266], ["Si", 0.1319, 0.6825, 0.5975], ["Si", 0.175, 0.962, 0.7636], ["Si", 0.7517, 0.2501, 0.8594], ["O", 0.7894, 0.7224, 0.9101], ["Si", 0.7411, 0.2386, 0.7819], ["Si", 0.1556, 0.2554, 0.5974], ["Si", 0.0739, 0.8184, 0.8772], ["La", 0.9269, 0.0194, 0.5592], ["O", 0.7259, 0.0968, 0.9595], ["O", 0.3858, 0.8712, 0.8773], ["O", 0.5155, 0.7314, 0.5895], ["N", 0.5617, 0.2045, 0.5366], ["O", 0.1235, 0.1258, 0.9856], ["O", 0.1651, 0.7262, 0.9024], ["Si", 0.1181, 0.6005, 0.9305], ["O", 0.8351, 0.2154, 0.7406], ["Si", 0.6176, 0.0275, 0.7426]]}, "definitions": "The barrier for holes is the channel's valence edge less the insulator's, and that for electrons is the insulator's conduction edge less the channel's. By our own rule, the glass's valence edge passes over one filled level for every 20 anions, which in oxides usually puts it 0.2 to 0.7 eV under the highest, and with nitrogen can put it further. Its conduction edge passes over up to as many empty levels that are spread over fewer than ten atoms.", "run_times": ["r²SCAN and HSE06 on the channel's crystal in our DFT code (8 atoms): 26 s on 16 vCPUs (Intel Xeon).", "melt, quench and vibrations of the glass with PET-MAD, 6 runs (114 atoms): 2,198 to 2,307 s each on 4 vCPUs (AMD EPYC).", "r²SCAN relaxation of the glass in our DFT code, 6 runs (114 atoms): 199 to 964 s each on 16 vCPUs (AMD EPYC, Intel Xeon).", "levels of the glass in our DFT code, once with HSE06 and twice with dielectric-dependent PBE0, 6 runs (114 atoms): 216 to 518 s each on 16 vCPUs (AMD EPYC, Intel Xeon).", "melt and quench of the insulator on the channel with PET-MAD, 10 runs (232 atoms): 568 to 1,410 s each on 16 vCPUs (AMD EPYC, Intel Xeon).", "r²SCAN relaxation of the stack in our DFT code, 10 runs (232 atoms): 103 to 299 s each on 16 vCPUs (AMD EPYC, Intel Xeon)."]}